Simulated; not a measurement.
{"series": "Wet etching by water, with 1 further water molecule: MO₂(OH)–OMO₂OH", "what_changes": "the element M", "about": "These values are gathered from the members' own records, and the series may have further members that aren't given here. A pair of members is compared in the methods that have both. The methods disagree on it if two put it in opposite orders, each by more than any stated margin, and it's otherwise too close to tell if one is within that margin. Signs are counted likewise. A percentage is null where the mean size is within the margin. Agreement between methods doesn't show that they're right.", "quantities": [{"quantity": "the free-energy barrier at 25 °C, in kJ/mol, as the largest rise from the separate reactants, their complex or an intermediate", "methods_and_checks": ["Each cluster is a free molecule, whose name gives the bond that breaks after a dash, or as atoms 1 and 2 of its SMILES, and one step's rate isn't a film's etch rate. The functionals' values are def2-TZVPD single points by PySCF 2.15.1, in SMD water unless another continuum is named, on B3LYP-D4's structures, which a learned potential proposed, and with B3LYP-D4's vibrations. Any CCSD(T) is Psi4 1.11's DLPNO, with MP2's correction to the basis limit and ωB97M-V's solvation. The separate reactants are the cluster alone, and the etchant with its waters, each at 1 mol/L but for water, which is pure. Every method's barrier is along the path whose top is the lowest found by ωB97M-V, though it may start from a minimum beside that path, and every method's highest free energy is on that same path, which needn't be the lowest by the other methods. These calculations missed their check against measurements. ωB97M-V's barriers are 13 kJ/mol (17%) off on average for molecules in water, and order 49 of 53 clearly different pairs rightly, but its differences are about as far off as the measured ones are large. Against films' etch rates it's 27 kJ/mol (30%) off for Si, Ge and their compounds, and 44 (54%) too low for metals' oxides. It orders only 24 of 35 clear pairs of films rightly, and wrongly makes nitride faster than silica in dilute HF, and Ge slower than Si in H₂O₂.", "A metal starts with at most four neighbours here, fewer than it has in many solids, and so may react far more easily than its film. Its levels include its uptake of water, which is taken to be fast, so they aren't like for like with a nonmetal's. It can take up only the case's own few waters, which it shares with any second metal, so it may still have too few."], "members": [{"member": "MoO₂(OH)–OMoO₂OH", "note": "Hydrolysis.", "ωB97M-V": 36.7, "PBE0-D3(BJ)": 29.8, "r²SCAN-D4": 24.3, "LC-ωPBE-D3(BJ)": 36.8, "ωB97M-V in C-PCM": 47.9}, {"member": "WO₂(OH)–OWO₂OH", "note": "Hydrolysis.", "ωB97M-V": 34.2, "PBE0-D3(BJ)": 32.2, "r²SCAN-D4": 32.7, "LC-ωPBE-D3(BJ)": 36.9, "ωB97M-V in C-PCM": 42.9}], "agreement": {"margin": 4.0, "all methods": {"on_each_member's_sign": {"agree": 2, "disagree": 0}, "on_each_pair's_order": {"agree": 0, "disagree": 1}}, "PBE0-D3(BJ) against ωB97M-V": {"on_each_member's_sign": {"agree": 2, "disagree": 0}, "on_each_pair's_order": {"agree": 0, "disagree": 0, "too_close_to_tell": 1}, "mean_difference": -4.45, "mean_absolute_difference_as_percent_of_the_mean_size": 12.6, "mean_absolute_difference_in_changes_between_members_as_percent_of_their_mean_size": null}, "r²SCAN-D4 against ωB97M-V": {"on_each_member's_sign": {"agree": 2, "disagree": 0}, "on_each_pair's_order": {"agree": 0, "disagree": 0, "too_close_to_tell": 1}, "mean_difference": -6.95, "mean_absolute_difference_as_percent_of_the_mean_size": 19.6, "mean_absolute_difference_in_changes_between_members_as_percent_of_their_mean_size": null}, "LC-ωPBE-D3(BJ) against ωB97M-V": {"on_each_member's_sign": {"agree": 2, "disagree": 0}, "on_each_pair's_order": {"agree": 0, "disagree": 0, "too_close_to_tell": 1}, "mean_difference": 1.4, "mean_absolute_difference_as_percent_of_the_mean_size": 3.9, "mean_absolute_difference_in_changes_between_members_as_percent_of_their_mean_size": null}, "ωB97M-V in C-PCM against ωB97M-V": {"on_each_member's_sign": {"agree": 2, "disagree": 0}, "on_each_pair's_order": {"agree": 0, "disagree": 0, "too_close_to_tell": 1}, "mean_difference": 9.95, "mean_absolute_difference_as_percent_of_the_mean_size": 28.1, "mean_absolute_difference_in_changes_between_members_as_percent_of_their_mean_size": null}}}, {"quantity": "the path's highest free energy above the separate reactants at 25 °C, in kJ/mol", "methods_and_checks": ["Each cluster is a free molecule, whose name gives the bond that breaks after a dash, or as atoms 1 and 2 of its SMILES, and one step's rate isn't a film's etch rate. The functionals' values are def2-TZVPD single points by PySCF 2.15.1, in SMD water unless another continuum is named, on B3LYP-D4's structures, which a learned potential proposed, and with B3LYP-D4's vibrations. Any CCSD(T) is Psi4 1.11's DLPNO, with MP2's correction to the basis limit and ωB97M-V's solvation. The separate reactants are the cluster alone, and the etchant with its waters, each at 1 mol/L but for water, which is pure. Every method's barrier is along the path whose top is the lowest found by ωB97M-V, though it may start from a minimum beside that path, and every method's highest free energy is on that same path, which needn't be the lowest by the other methods. These calculations missed their check against measurements. ωB97M-V's barriers are 13 kJ/mol (17%) off on average for molecules in water, and order 49 of 53 clearly different pairs rightly, but its differences are about as far off as the measured ones are large. Against films' etch rates it's 27 kJ/mol (30%) off for Si, Ge and their compounds, and 44 (54%) too low for metals' oxides. It orders only 24 of 35 clear pairs of films rightly, and wrongly makes nitride faster than silica in dilute HF, and Ge slower than Si in H₂O₂.", "A metal starts with at most four neighbours here, fewer than it has in many solids, and so may react far more easily than its film. Its levels include its uptake of water, which is taken to be fast, so they aren't like for like with a nonmetal's. It can take up only the case's own few waters, which it shares with any second metal, so it may still have too few."], "members": [{"member": "MoO₂(OH)–OMoO₂OH", "ωB97M-V": 36.1, "PBE0-D3(BJ)": 29.8, "r²SCAN-D4": 17.9, "LC-ωPBE-D3(BJ)": 36.8, "ωB97M-V in C-PCM": 23.7}, {"member": "WO₂(OH)–OWO₂OH", "ωB97M-V": 13.9, "PBE0-D3(BJ)": 19.9, "r²SCAN-D4": 8.0, "LC-ωPBE-D3(BJ)": 17.7, "ωB97M-V in C-PCM": 9.5}], "agreement": {"margin": 4.0, "all methods": {"on_each_member's_sign": {"agree": 2, "disagree": 0}, "on_each_pair's_order": {"agree": 1, "disagree": 0}}, "PBE0-D3(BJ) against ωB97M-V": {"on_each_member's_sign": {"agree": 2, "disagree": 0}, "on_each_pair's_order": {"agree": 1, "disagree": 0}, "mean_difference": -0.15, "mean_absolute_difference_as_percent_of_the_mean_size": 24.6, "mean_absolute_difference_in_changes_between_members_as_percent_of_their_mean_size": 55.4}, "r²SCAN-D4 against ωB97M-V": {"on_each_member's_sign": {"agree": 2, "disagree": 0}, "on_each_pair's_order": {"agree": 1, "disagree": 0}, "mean_difference": -12.1, "mean_absolute_difference_as_percent_of_the_mean_size": 48.2, "mean_absolute_difference_in_changes_between_members_as_percent_of_their_mean_size": 55.4}, "LC-ωPBE-D3(BJ) against ωB97M-V": {"on_each_member's_sign": {"agree": 2, "disagree": 0}, "on_each_pair's_order": {"agree": 1, "disagree": 0}, "mean_difference": 2.25, "mean_absolute_difference_as_percent_of_the_mean_size": 9.0, "mean_absolute_difference_in_changes_between_members_as_percent_of_their_mean_size": 14.0}, "ωB97M-V in C-PCM against ωB97M-V": {"on_each_member's_sign": {"agree": 2, "disagree": 0}, "on_each_pair's_order": {"agree": 1, "disagree": 0}, "mean_difference": -8.4, "mean_absolute_difference_as_percent_of_the_mean_size": 33.6, "mean_absolute_difference_in_changes_between_members_as_percent_of_their_mean_size": 36.0}}}, {"quantity": "the free energy of the whole reaction with the neutral reagent, between separate molecules with no explicit water at 25 °C, in kJ/mol", "methods_and_checks": ["Each cluster is a free molecule, whose name gives the bond that breaks after a dash, or as atoms 1 and 2 of its SMILES, and one step's rate isn't a film's etch rate. The functionals' values are def2-TZVPD single points by PySCF 2.15.1, in SMD water unless another continuum is named, on B3LYP-D4's structures, which a learned potential proposed, and with B3LYP-D4's vibrations. Any CCSD(T) is Psi4 1.11's DLPNO, with MP2's correction to the basis limit and ωB97M-V's solvation. The separate reactants are the cluster alone, and the etchant with its waters, each at 1 mol/L but for water, which is pure.", "Against eight measured equilibria, ωB97M-V's net reactions are 28 kJ/mol (109%) too favourable for the four in which HF replaces a borate's OH, and 6 (47%) off on average for the rest."], "members": [{"member": "MoO₂(OH)–OMoO₂OH", "ωB97M-V": 1.7, "PBE0-D3(BJ)": 5.8, "r²SCAN-D4": 2.4, "LC-ωPBE-D3(BJ)": 6.6, "CCSD(T)": 15.6, "ωB97M-V in C-PCM": -2.0}, {"member": "WO₂(OH)–OWO₂OH", "ωB97M-V": 1.2, "PBE0-D3(BJ)": 3.6, "r²SCAN-D4": 1.2, "LC-ωPBE-D3(BJ)": 4.3, "CCSD(T)": 12.2, "ωB97M-V in C-PCM": -3.8}], "agreement": {"margin": 4.0, "all methods": {"on_each_member's_sign": {"agree": 0, "disagree": 0, "too_close_to_tell": 2}, "on_each_pair's_order": {"agree": 0, "disagree": 0, "too_close_to_tell": 1}}, "PBE0-D3(BJ) against ωB97M-V": {"on_each_member's_sign": {"agree": 0, "disagree": 0, "too_close_to_tell": 2}, "on_each_pair's_order": {"agree": 0, "disagree": 0, "too_close_to_tell": 1}, "mean_difference": 3.25, "mean_absolute_difference_as_percent_of_the_mean_size": null, "mean_absolute_difference_in_changes_between_members_as_percent_of_their_mean_size": null}, "r²SCAN-D4 against ωB97M-V": {"on_each_member's_sign": {"agree": 0, "disagree": 0, "too_close_to_tell": 2}, "on_each_pair's_order": {"agree": 0, "disagree": 0, "too_close_to_tell": 1}, "mean_difference": 0.35, "mean_absolute_difference_as_percent_of_the_mean_size": null, "mean_absolute_difference_in_changes_between_members_as_percent_of_their_mean_size": null}, "LC-ωPBE-D3(BJ) against ωB97M-V": {"on_each_member's_sign": {"agree": 0, "disagree": 0, "too_close_to_tell": 2}, "on_each_pair's_order": {"agree": 0, "disagree": 0, "too_close_to_tell": 1}, "mean_difference": 4.0, "mean_absolute_difference_as_percent_of_the_mean_size": null, "mean_absolute_difference_in_changes_between_members_as_percent_of_their_mean_size": null}, "CCSD(T) against ωB97M-V": {"on_each_member's_sign": {"agree": 0, "disagree": 0, "too_close_to_tell": 2}, "on_each_pair's_order": {"agree": 0, "disagree": 0, "too_close_to_tell": 1}, "mean_difference": 12.4, "mean_absolute_difference_as_percent_of_the_mean_size": null, "mean_absolute_difference_in_changes_between_members_as_percent_of_their_mean_size": null}, "ωB97M-V in C-PCM against ωB97M-V": {"on_each_member's_sign": {"agree": 0, "disagree": 0, "too_close_to_tell": 2}, "on_each_pair's_order": {"agree": 0, "disagree": 0, "too_close_to_tell": 1}, "mean_difference": -4.35, "mean_absolute_difference_as_percent_of_the_mean_size": null, "mean_absolute_difference_in_changes_between_members_as_percent_of_their_mean_size": null}}}]}